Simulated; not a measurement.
{"formula": "C9H11ClCu2O10", "space_group": "Cmcm", "property": "band gap", "method": {"name": "HSE06, without phonons or spin–orbit coupling", "program": "dft", "known_error": "In our tests on nine magnetic oxides of copper, HSE06's gap was always wider than the measured one, by 1.4 eV on average."}, "notes": ["Excitations within a partly filled d shell can absorb light far below this gap.", "Coordinates of k are in the reciprocal axes of the conventional cell.", "The remaining notes are on the crystal's structure and ground state.", "r²SCAN binds monovalent Cu in oxides too weakly against divalent Cu and the metal, by about 0.1 eV for each Cu atom in our test against measurement. So it makes Cu₂O unstable against CuO and Cu, though the real one is stable. r²SCAN binds monovalent Cu in halides too weakly against divalent Cu and the metal, by 0.3 to 0.5 eV for each Cu atom in our tests against measurement. So it makes the real CuCl, CuBr and CuI unstable, and halides with less Cu too stable.", "r²SCAN+rVV10 can choose the wrong magnetic order, or give one to a crystal that really has none."], "caution": "The crystal's structure or ground state is in some doubt; see the notes after the results.", "values": {"band_gap_eV": 4.0, "gap_type": "direct", "valence_top_at": "Γ", "conduction_bottom_at": "Γ", "least_direct_gap_eV": 4.0, "sizes_of_the_largest_moments_within_atomic_spheres_μB": {"Cu": 0.78}}, "structure": {"cell": {"a": 14.148, "b": 14.689, "c": 7.181}, "sites": [["Cu", "8g", 0.1532, 0.1103, 0.25], ["H", "4c", 0, 0.6213, 0.25], ["H", "8g", 0.1507, 0.367, 0.25], ["H", "16h", 0.0959, 0.0957, 0.578], ["H", "16h", 0.2021, 0.0743, 0.5836], ["C", "4c", 0, 0.2562, 0.25], ["C", "4c", 0, 0.3582, 0.25], ["C", "4c", 0, 0.5476, 0.25], ["C", "8g", 0.0853, 0.4054, 0.25], ["C", "8g", 0.0853, 0.5003, 0.25], ["C", "8g", 0.1741, 0.5542, 0.25], ["O", "8g", 0.08, 0.2191, 0.25], ["O", "8g", 0.1741, 0.6377, 0.25], ["O", "8g", 0.2544, 0.5083, 0.25], ["O", "16h", 0.1561, 0.1144, 0.5229], ["Cl", "4c", 0, -0.0168, 0.25]], "relaxed_in": "r²SCAN+rVV10", "starting_structure": "a measured one from the Crystallography Open Database"}, "ground_state": {"method": "r²SCAN+rVV10", "program": "dft", "energy_above_hull_meV_per_atom": 138, "band_gap_eV": 1.68, "magnetic_order": "antiferromagnetic"}, "notes_on_the_results": {"notes": ["The conduction bands are as low at the zone-boundary point k = (0.5, 0.5, 0), to within 0.01 eV.", "The remaining notes are on the crystal's structure and ground state.", "The crystal's relaxation moved far from the starting structure."]}, "run_times": {"this_property": ["HSE06 single point with band energies (66 atoms, 8 k-points, bands at 2 k-points, spin-polarised): 67 s on 32 vCPUs (AMD EPYC)."]}}